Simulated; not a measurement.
{"formula": "CrNi6Zn", "space_group": "P4/mmm", "property": "relaxed structure and formation energy", "method": {"name": "r²SCAN", "program": "dft", "known_error": "On magnetic metals in our tests, it missed measured formation enthalpies by 0.08 eV per atom and volumes by 2% on average. Its competing phases and elements may have used one too. Put on one zero, their energies agreed within 0.13 meV per atom in nine of ten, but about one magnetic run in fifty ended in another state."}, "notes": ["A learned potential took the relaxation's first steps, and DFT finished it. No distortion of lower symmetry was looked for, except any that an order of spins or orbitals brings, so the crystal may be unstable against one.", "The hull is built from a list of measured and predicted phases of these elements, in the same method. Most of those were relaxed by a learned potential and then loosely by DFT, which in a few left the potential's cell as it was.", "In our tests the cohesive energies of 22 transition metals missed by 0.4 eV per atom on average, and a compound carries its elements' errors in proportion.", "The states at the Fermi level are averaged over about 0.1 eV.", "A label such as Ni1 counts that element's sites, in the structure's order.", "The formation energy is relative to antiferromagnetic bcc Cr, ferromagnetic fcc Ni and hcp Zn.", "Our list of phases has no other structure of this formula, so none was compared.", "r²SCAN puts the magnetic metals Cr, Fe and Co too low in energy beside many of their compounds, so one that has been made can seem unstable, most of all where that element is among its competing phases. In our tests, the formation energies of CoSb, Co₂P, Zr₂Co, HfCo₂, FeGe, FeSi and Cr₃Si lay about 0.1 to 0.2 eV per atom above measured ones, but those of Pt's alloys with Cr or Fe (CrPt₃, FePt, FePt₃ and Fe₃Pt) lay about as far below.", "r²SCAN can give a metal moments that are too large, or that the real one lacks, and can choose the wrong order."], "structure": {"cell": {"a": 3.529, "c": 7.024}, "sites": [["Cr", "1a", 0, 0, 0], ["Ni", "1c", 0.5, 0.5, 0], ["Ni", "1d", 0.5, 0.5, 0.5], ["Ni", "4i", 0, 0.5, 0.2479], ["Zn", "1b", 0, 0, 0.5]], "relaxed_in": "r²SCAN", "before_relaxation": {"source": "a calculated one from the Alexandria database", "space_group": "P4/mmm", "cell": {"a": 3.555, "c": 7.086}, "sites": [["Cr", "1a", 0, 0, 0], ["Ni", "1c", 0.5, 0.5, 0], ["Ni", "1d", 0.5, 0.5, 0.5], ["Ni", "4i", 0, 0.5, 0.2422], ["Zn", "1b", 0, 0, 0.5]]}}, "values": {"formation_energy_eV_per_atom": -0.061, "energy_above_hull_meV_per_atom": 2, "cohesive_energy_eV_per_atom": 4.17, "band_gap_eV": 0.0, "states_at_fermi_level_per_eV_per_atom": 0.9, "unenhanced_sommerfeld_coefficient_mJ_per_K2_per_mol_of_atoms": 2.11, "density_g_per_cm3": 8.91, "volume_Å3_per_atom": 10.93, "magnetic_order": "ferrimagnetic", "kind_of_order_is_decided_in_this_method": true, "net_moment_μB_per_formula_unit": 0.57, "dimensions_of_bonding": 3, "is_polar": false, "nearest_neighbours_Å": {"Cr–Ni": 2.48, "Ni–Ni": 2.48, "Ni–Zn": 2.5}, "neighbours": {"Cr": "12 Ni (8 at 2.48 and 4 at 2.50 Å) [cuboctahedron]", "Ni1": "8 Ni at 2.48 Å and 4 Cr at 2.50 Å [cuboctahedron]", "Ni2": "4 Zn at 2.50 Å and 8 Ni at 2.50 Å [cuboctahedron]", "Ni3": "2 Cr at 2.48 Å, 8 Ni (2 at 2.48 and 6 at 2.50 Å) and 2 Zn at 2.50 Å [cuboctahedron]", "Zn": "12 Ni at 2.50 Å [cuboctahedron]"}, "shortest_distances_of_other_pairs_Å": {"Cr–Zn": 3.51, "Cr–Cr": 3.53, "Zn–Zn": 3.53}, "lowest_mixture_of_other_formulas": [{"formula": "Ni", "share_of_atoms": 0.625}, {"formula": "NiZn", "space_group": "P4/mmm", "share_of_atoms": 0.25, "formation_energy_eV_per_atom": -0.254, "structure_is_from": "the Materials Project"}, {"formula": "Cr", "share_of_atoms": 0.125}], "energy_above_that_mixture_meV_per_atom": 2}, "notes_on_the_results": {"notes": ["The relaxed crystal is itself among the listed phases, one from Alexandria."]}, "run_times": {"relaxation_and_ground_state": ["The learned potential PET-OMat, first guess at the structure, which DFT may not use (8 atoms): 10 s on 4 vCPUs (AMD EPYC).", "r²SCAN single point, 10 runs: from 9 s (8 atoms, 100 k-points, spin-polarised) to 57 s (16 atoms, 256 k-points, spin-polarised, light settings) on 4 vCPUs (AMD EPYC), summing to 4.3 min.", "r²SCAN single point, 4 runs (spin-polarised): from 20 s (16 atoms, 256 k-points, light settings) to 49 s (32 atoms, 128 k-points, light settings) on 16 vCPUs (AMD EPYC), summing to 2.2 min.", "r²SCAN relaxation (8 atoms, 432 k-points, spin-polarised, 6 steps): 9 s on 16 vCPUs (AMD EPYC).", "r²SCAN single point with band energies (8 atoms, 1,024 k-points, bands at 242 k-points, spin-polarised): 22 s on 16 vCPUs (AMD EPYC).", "Together these used 62 vCPU-minutes."]}}